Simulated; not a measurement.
{"formula": "CsCu2NiCl8", "space_group": "P-3", "property": "magnetic ground state among collinear orders", "method": {"name": "r²SCAN+U+rVV10 (U = 2.4 eV on Ni)", "program": "dft", "known_error": "On oxides and halides with a U in our tests, it told rightly whether a magnet has a net moment or is an antiferromagnet in 158 of 184, missed measured ordered moments by 0.3 μB on average, and gave an order to 10 of 11 that really have none. Its competing phases and elements may have used any of our builds. Put on one zero, their energies agreed within 0.13 meV per atom in nine of ten, but about one magnetic run in fifty ended in another state."}, "notes": ["The moments are spins alone, and a site's is that within a sphere whose radius is about 0.4 of its atom's shortest bond.", "A label such as Cl1 counts that element's sites, in the structure's order.", "r²SCAN binds monovalent Cu in halides too weakly against divalent Cu and the metal, by 0.3 to 0.5 eV for each Cu atom in our tests against measurement. So it makes the real CuCl, CuBr and CuI unstable, and halides with less Cu too stable."], "caution": "Some of these results are doubtful; see the notes after them.", "structure": {"cell": {"a": 6.151, "c": 8.778}, "sites": [["Cs", "1a", 0, 0, 0], ["Cu", "2d", "1/3", "2/3", 0.2931], ["Ni", "1b", 0, 0, 0.5], ["Cl", "2d", "1/3", "2/3", 0.0444], ["Cl", "6g", -0.0182, 0.3049, 0.3419]], "relaxed_in": "r²SCAN+U+rVV10 (U = 2.4 eV on Ni)", "starting_structure": "a calculated one from the Alexandria database"}, "values": {"magnetic_order": "ferrimagnetic", "kind_of_order_is_decided_in_this_method": false, "net_moment_μB_per_formula_unit": 1.0, "magnetisation_T": 0.041, "site_moments_μB": {"Cu": 0.64, "Ni": -1.56, "Cl1": 0.22, "Cl2": 0.08}, "spin_polarisation_at_fermi_level_percent": -100, "whole_band_gap_of_the_insulating_spin_eV": 2.94, "list_of_orders": [{"order": "the ground state's order (spins opposed in all of the Cu–Ni pairs at 3.99 Å and none of the Cu–Cu pairs at 6.25 Å)", "energy_meV_per_magnetic_atom": 0}, {"order": "spins opposed in all of the Cu–Ni pairs at 3.99 Å and all of the Cu–Cu pairs at 6.25 Å", "energy_meV_per_magnetic_atom": 3.6}, {"order": "spins opposed in 2/3 of the Cu–Ni pairs at 3.99 Å and 1/3 of the Cu–Cu pairs at 6.25 Å", "energy_meV_per_magnetic_atom": 30}]}, "ground_state": {"method": "r²SCAN+U+rVV10", "program": "dft", "energy_above_hull_meV_per_atom": 110}, "notes_on_the_results": {"notes": ["By their coarse meshes of k-points, the list's energies can be several meV off.", "The polarisation is averaged over about 0.1 eV, and is negative since it favours the minority spin.", "The magnetic order is undecided, since the lowest states are too close to rank with confidence. One of them has opposed spins and no net moment, and the values are for another. Spins are opposed in all of the Cu–Ni pairs at 3.99 Å and in none of the Cu–Cu pairs at 5.08 Å.", "This is the lowest state found from 20 collinear starts. The list's distances and energies, per Cu or Ni atom, are from rougher runs with fewer k-points, on the structure relaxed from parallel spins. Some spins of a parallel start turned over by themselves, so there is no relaxed parallel state to compare with. The list leaves out further states, from +31 up.", "The electrons with a U may settle in several states, and this is the lowest that a search found in this cell.", "It is a half-metal, with its gap in the majority spin.", "The crystal comes out as a metal with its U, which suits insulators: a U favours moments, and an order of charges or orbitals that would open a gap can be missed."]}}